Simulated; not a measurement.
{"formula": "MnSiB", "space_group": "P2_1/m", "property": "plasma frequency and Fermi velocity", "method": {"name": "r²SCAN", "program": "The DFT code and BoltzTraP2 26.3.1", "known_error": "In our tests on 28 metals, its plasma frequencies missed the measured ones by 13% in the median and were mostly too high, most of all in the magnets Fe and FeSn, at 1.7 and 2.6 times the measured."}, "notes": ["BoltzTraP2 interpolated the bands from 2392 irreducible k-points. The sums over the Fermi surface are at 300 K, without spin–orbit coupling. The plasma frequency is Drude's, unscreened. All electrons are taken to have one mean free path λ, which isn't calculated. Correlations that make electrons heavier are left out.", "These are the figures of the magnetic order that is given, and can change much with that order."], "caution": "Some of these results are doubtful; see the notes after them.", "values": {"plasma_frequency_eV": 1.22, "rms_fermi_velocity_1e5_m_per_s": 2.39, "resistivity_times_mean_free_path_1e-16_ohm_m2": 83.1, "lowest_plasma_frequency_eV": 0.82, "highest_plasma_frequency_eV": 1.54, "resistivity_times_mean_free_path_along_best_axis_1e-16_ohm_m2": 53.9, "resistivity_times_mean_free_path_along_worst_axis_1e-16_ohm_m2": 150}, "structure": {"cell": {"a": 4.028, "b": 2.861, "c": 5.205, "beta": 100.77}, "sites": [["Mn", "2e", 0.1711, 0.25, 0.1847], ["Si", "2e", 0.7382, 0.25, 0.4508], ["B", "2e", 0.6345, 0.25, 0.0437]], "relaxed_in": "r²SCAN", "starting_structure": "a calculated one from the Alexandria database"}, "ground_state": {"method": "r²SCAN", "program": "dft", "energy_above_hull_meV_per_atom": 93, "magnetic_order": "antiferromagnetic", "kind_of_order_is_decided_in_this_method": false}, "notes_on_the_results": {"notes": ["The plasma frequency is 1.54 eV along b, 1.19 normal to the bc plane and 0.82 along c, with a root mean square of 1.22.", "The resistivity times λ is 53.9 × 10⁻¹⁶ Ω m² along b, 92.3 at 7° from the normal to the bc plane and 150 at 7° from c, with a harmonic mean of 83.1.", "In this method it has few carriers, whose number rests on a slight overlap of the bands, so these figures are only rough.", "The remaining notes are on the crystal's structure and ground state.", "The magnetic order is undecided, since the lowest states are too close to rank with confidence. DFT often gives a metal weak moments that the real one lacks, so this one's may not be real."]}, "run_times": {"this_property": ["r²SCAN single point with band energies, 6 runs (6 atoms, 1,440 k-points, spin-polarised): from 13 s (bands at 320 k-points) to 22 s (bands at 927 k-points) on 16 vCPUs (AMD EPYC), summing to 1.8 min.", "BoltzTraP2, band interpolation and Boltzmann transport, 3 runs (6 atoms, 6 bands): from 5 s (342 irreducible k-points) to 32 s (2,392 irreducible k-points) on 4 vCPUs (AMD EPYC), summing to 44 s.", "Together these used 31 vCPU-minutes."]}}